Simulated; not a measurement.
{"title": "B(C₂H₅)₃(g) → B(C₂H₅)₂* + C₂H₅*, at an adatom and the nearest rest atom (bare Al and bare N) on AlN(000-1)-2×2 with Al adatoms", "sort": "dissociative adsorption", "process": "epitaxy on AlN from the vapour, or its doping, pretreatment or contamination", "equation": "B(C₂H₅)₃(g) → B(C₂H₅)₂* + C₂H₅*", "surface": "AlN(000-1)-2×2 with Al adatoms: the face that ends in N, with one adatom over a hollow and one rest atom in each 2×2 unit. It is clean. The site is an adatom and the nearest rest atom (Al and N), which are bare. In the equation, * marks a group on the surface.", "molecules": ["triethylborane"], "series": [{"series": "dissociative adsorption, as the reaction changes (crystal: AlN; face: (000-1)-2×2 with metal adatoms; cover of the other sites: none; at an adatom and the nearest rest atom (bare Al and bare N))", "what_changes": "the reaction", "here": "B(C₂H₅)₃(g) → B(C₂H₅)₂* + C₂H₅*"}, {"series": "dissociative adsorption, as the crystal changes (reaction: B(C₂H₅)₃(g) → B(C₂H₅)₂* + C₂H₅*; face: (000-1)-2×2 with metal adatoms; cover of the other sites: none; site: an adatom and the nearest rest atom)", "what_changes": "the crystal", "here": "AlN, at an adatom and the nearest rest atom (bare Al and bare N)"}, {"series": "dissociative adsorption, as the face changes (reaction: B(C₂H₅)₃(g) → B(C₂H₅)₂* + C₂H₅*; crystal: AlN; cover of the other sites: none)", "what_changes": "the face", "here": "(000-1)-2×2 with metal adatoms, at an adatom and the nearest rest atom (bare Al and bare N)"}], "method": {"slab": "The slab has 8 atomic layers, and was built at the bulk's r²SCAN+rVV10 lattice constants. Its lowest two layers are held, as is the underside's ending of H on three dangling bonds in four and NH₃ on the fourth. The top's reconstruction and cover were chosen, and weren't tested against others. For this record DFT relaxed all but the 45 held atoms of the slab's 120 (Al₅₁N₅₁H₁₈), in a periodic cell of 10.75 by 10.75 Å at 120° (1.00 nm²) that is 27.5 Å high.", "dft": "Plane-wave PAW DFT in our DFT code, with a cutoff of 510 eV (around which the plane waves fade out), a 2×2 mesh of k-points shifted from Γ by 0.5 and 0.5 of a step, Gaussian smearing of 0.02 eV and a dipole correction. Each gas is one molecule in a box, at the same cutoff. Structures were converged on r²SCAN+rVV10's own forces, to 0.03 eV/Å unless a doubt says otherwise, by our optimiser, in which a learned potential only chooses the next point. Each energy is then a single point with a search for lower electronic states, magnetic ones included. The values in HSE06-D3(BJ), rev-vdW-DF2, RPBE and ωB97M-V are such single points on r²SCAN+rVV10's structures, and not those methods' own minima or saddles. RPBE has no dispersion term, so can put a state that dispersion binds, as it does a large adsorbed molecule, far too high.", "search": "Paths were searched with the potential PET-MAD (PET-MAD-S 1.6, learned from r²SCAN without spin), with D3(BJ) added. From 2 choices of reacting atoms it relaxed 125 poses with the bonds half made, tried to climb from 23 of them to saddles, and drove the bonds from 10 other starts, and found 23 paths, repeats included. The choices were of these sorts: B(C₂H₅)₂ goes to the Al adatom and C₂H₅ to the N rest atom; B(C₂H₅)₂ goes to the N rest atom and C₂H₅ to the Al adatom. 5 of the lowest paths were then tried in DFT. The record gives one that runs downhill from the gas if there is one, and otherwise the lowest, preferring those without side reactions. Each saddle has a negative curvature in DFT, and was followed down on both sides. A lower path, or another reaction altogether, may exist. Any barrier between the gas and the path's start wasn't searched for in DFT.", "zero_point_terms": "They are harmonic, from the vibrations of 15 atoms at and around the reacting bonds, with all the others held. Each is for r²SCAN+rVV10's own states, and needn't suit a method whose value is between others. None is given for a value whose free molecule isn't wholly among those atoms.", "warnings": "The optimiser's points go through the program's interface for dynamics, which can warn of a trajectory's energy whenever the search jumps to an unrelated structure. A real change of electronic state at a given structure shows against its single point, and is then listed as a doubt."}, "known_errors": ["This sort of step missed our check against measurements. Against 3 measured activation energies of hydrides' and HCl's sticking on Si(001) and Ge(001), with zero-point terms added and the lowest of our mechanisms for each, r²SCAN+rVV10 was off by 0.33 eV on average (98% of their mean size), and too low in each. On the same structures the error was 0.26 eV (77%) in HSE06-D3(BJ), 0.21 eV (62%) in rev-vdW-DF2, 0.19 eV (57%) in RPBE. An apparent activation energy of sticking is only a rough measure of the saddle's energy from the gas.", "In 94 random steps of this kind, a second search with two to four times the tries found a path more than 0.1 eV lower, or one with no barrier, in 6, where barriers averaged 1.0 eV. Six slower ones hadn't ended, and neither search can find a mechanism that wasn't among its routes.", "On our structures, mostly of non-metals, VASP's single points repeated 133 of r²SCAN+rVV10's barriers to 0.008 eV on average (1% of their mean size), and 159 reaction energies to 0.012 eV (1%). A finer k-mesh moved such values by under 0.01 eV on average (under 1%), and by 0.17 eV at most.", "Energies are electronic ones, extrapolated to no smearing, with no zero-point, thermal or entropy terms and no spin–orbit coupling. They hold for this slab and coverage, and the slab's size wasn't varied for this case."], "reacting_bonds": {"site_and_mechanism": "B(C₂H₅)₂ goes to the N rest atom and C₂H₅ to the Al adatom", "bonds_to_form": ["B121–N4", "C122–Al119"], "bonds_to_break": ["B121–C122"]}, "outcome": "One saddle was found on the path.", "values": [{"quantity": "barrier", "definition": "The energy of the saddle less that of the path's start.", "eV": {"r²SCAN+rVV10": 0.47, "HSE06-D3(BJ)": 0.43, "rev-vdW-DF2": 0.47, "RPBE": 0.4, "ωB97M-V": 0.49}, "agreement": "The slab's 4 methods with dispersion span 0.06 eV, or 13% of r²SCAN+rVV10's value.", "zero_point_term_to_add_eV": {"r²SCAN+rVV10": -0.03}}, {"quantity": "saddle's energy from the gas", "definition": "The energy of the saddle less that of the reactants apart. It's negative where the saddle lies below the gas's level.", "eV": {"r²SCAN+rVV10": -1.18, "HSE06-D3(BJ)": -1.55, "rev-vdW-DF2": -0.88, "RPBE": 0.67, "ωB97M-V": -1.33}, "agreement": "The slab's 4 methods with dispersion agree on the sign, and span 0.67 eV, or 57% of r²SCAN+rVV10's value. RPBE, without dispersion, has the opposite sign to r²SCAN+rVV10."}, {"quantity": "reverse barrier", "definition": "The energy of the saddle less that of the path's end.", "eV": {"r²SCAN+rVV10": 1.95, "HSE06-D3(BJ)": 1.99, "rev-vdW-DF2": 1.9, "RPBE": 2.17, "ωB97M-V": 2.11}, "agreement": "The slab's 4 methods with dispersion span 0.21 eV, or 11% of r²SCAN+rVV10's value.", "zero_point_term_to_add_eV": {"r²SCAN+rVV10": -0.04}}, {"quantity": "largest rise", "definition": "Each method's own largest rise from one state to a later one, between the reactants and the products, among the states that it calculated. In r²SCAN+rVV10 it's from the path's start to the saddle.", "eV": {"r²SCAN+rVV10": 0.47, "HSE06-D3(BJ)": 0.43, "rev-vdW-DF2": 0.47, "RPBE": 0.67, "ωB97M-V": 0.49}, "agreement": "The slab's 4 methods with dispersion span 0.06 eV, or 13% of r²SCAN+rVV10's value.", "zero_point_term_to_add_eV": {"r²SCAN+rVV10": -0.03}}, {"quantity": "adsorption energy", "definition": "The energy of the path's start less that of the reactants apart. It's negative where the gas binds, before it reacts. Only places near the reacting sites were searched.", "eV": {"r²SCAN+rVV10": -1.66, "HSE06-D3(BJ)": -1.98, "rev-vdW-DF2": -1.35, "RPBE": 0.26, "ωB97M-V": -1.82}, "agreement": "The slab's 4 methods with dispersion agree on the sign, and span 0.63 eV, or 38% of r²SCAN+rVV10's value. RPBE, without dispersion, has the opposite sign to r²SCAN+rVV10."}, {"quantity": "reaction energy", "definition": "The energy of the path's end less that of the reactants apart. It's negative where the step releases energy. The product is the minimum in which this path ends, and may not be the lowest.", "eV": {"r²SCAN+rVV10": -3.13, "HSE06-D3(BJ)": -3.54, "rev-vdW-DF2": -2.78, "RPBE": -1.51, "ωB97M-V": -3.45}, "agreement": "The slab's 4 methods with dispersion agree on the sign, and span 0.76 eV, or 24% of r²SCAN+rVV10's value. RPBE, without dispersion, has the same sign as r²SCAN+rVV10."}, {"quantity": "reaction energy to the lowest product found", "definition": "The same equation's energy, to the lowest product of a separate search over sites and conformers, which a learned potential proposed and DFT relaxed. No path to that product was calculated. This case's series take this value. Its route or site, before it relaxed: B(C₂H₅)₂ goes to the N rest atom and C₂H₅ to the Al adatom. In it N4 is bonded to B121, Al13, Al16 and Al18; Al119 is bonded to N10, C122, N5 and N8; B121 is bonded to N4, C136 and C129; C122 is bonded to H127, H128, C123 and Al119. It's also held by Al118–C130.", "eV": {"r²SCAN+rVV10": -3.23, "HSE06-D3(BJ)": -3.6, "rev-vdW-DF2": -2.93, "RPBE": -1.66, "ωB97M-V": -3.5}, "agreement": "The slab's 4 methods with dispersion agree on the sign, and span 0.67 eV, or 21% of r²SCAN+rVV10's value. RPBE, without dispersion, has the same sign as r²SCAN+rVV10."}], "rate_constants": {"about": "log₁₀ of rates in s⁻¹ over one saddle at one site, by harmonic transition-state theory. Each takes its method's energies, and r²SCAN+rVV10's quantum vibrations of the atoms that the zero-point terms cover, with those under 50 cm⁻¹ raised to that. The spread is that of the methods with dispersion. It isn't the whole error, since tunnelling, other paths, anharmonic motion and the other atoms' entropy are left out. None is given where a barrier is too low for the theory, or from a molecule that the method binds by under 3kT. They haven't been checked against measurements, and aren't rates of growth or etching.", "tables": [{"of": "From the path's start over the saddle. The molecule can desorb instead, so this doesn't rank gases by how readily they react.", "rates": [{"celsius": 1100, "log10_per_second": {"r²SCAN+rVV10": 11.6, "HSE06-D3(BJ)": 11.8, "rev-vdW-DF2": 11.6, "RPBE": null, "ωB97M-V": 11.5}, "spread_in_decades": 0.3}, {"celsius": 1350, "log10_per_second": {"r²SCAN+rVV10": 11.9, "HSE06-D3(BJ)": 12.0, "rev-vdW-DF2": 11.9, "RPBE": null, "ωB97M-V": 11.8}, "spread_in_decades": 0.2}, {"celsius": 1600, "log10_per_second": {"r²SCAN+rVV10": 12.1, "HSE06-D3(BJ)": 12.2, "rev-vdW-DF2": 12.1, "RPBE": null, "ωB97M-V": 12.0}, "spread_in_decades": 0.2}]}, {"of": "Backwards from the path's end over the saddle.", "rates": [{"celsius": 1100, "log10_per_second": {"r²SCAN+rVV10": 6.0, "HSE06-D3(BJ)": 5.9, "rev-vdW-DF2": 6.2, "RPBE": 5.2, "ωB97M-V": 5.4}, "spread_in_decades": 0.8}, {"celsius": 1350, "log10_per_second": {"r²SCAN+rVV10": 7.1, "HSE06-D3(BJ)": 7.0, "rev-vdW-DF2": 7.3, "RPBE": 6.4, "ωB97M-V": 6.6}, "spread_in_decades": 0.7}, {"celsius": 1600, "log10_per_second": {"r²SCAN+rVV10": 7.9, "HSE06-D3(BJ)": 7.8, "rev-vdW-DF2": 8.1, "RPBE": 7.3, "ωB97M-V": 7.5}, "spread_in_decades": 0.6}]}]}, "states": {"about": "All of these are r²SCAN+rVV10's, unless a key names another method. An atom's number is its place in the cell, and a bonded neighbour is any atom within about 1.3 times the sum of the covalent radii, which at a saddle can be a mere contact. Energies count from the surface before the step, with any arriving gas far away. An imaginary wavenumber is from DFT's curvature along a direction that the optimiser's model gave, so its size is a lower limit. Stiff vibrations are the harmonic ones above 1300 cm⁻¹, of the atoms around the reacting bonds alone. A slab's gap and edges are those of the whole thin slab at its k-points, surface states and underside included, so they aren't the material's own. Those points omit Γ, so they can overstate even the slab's gap, and serve only to compare states. Where a molecule has no bound empty level, its LUMO is a state of its box. The dipole is the whole cell's, and is positive where its positive end is on top.", "in_order": [{"state": "the surface before the step", "is": "a minimum", "bonded_neighbours_Å": {"N4": "Al16 1.78, Al18 1.78, Al13 1.78", "Al119": "N10 1.86, N5 1.86, N8 1.86"}, "bader_charges_e": {"N4": -2.45, "Al119": 2.3}, "gap_eV": {"r²SCAN+rVV10": 1.77, "HSE06-D3(BJ)": 2.37}, "band_edges_from_the_vacuum_eV": {"r²SCAN+rVV10": {"highest_filled": -4.38, "lowest_empty": -2.61}, "HSE06-D3(BJ)": {"highest_filled": -4.71, "lowest_empty": -2.34}}, "dipole_e_Å": 0.97}, {"state": "the arriving gas", "is": "a molecule of BC₆H₁₅", "lengths_Å": {"B121–C122": 1.57}, "stiff_vibrations_per_cm": [1472, 3009, 3046], "bonded_neighbours_Å": {"B121": "C136 1.57, C129 1.57, C122 1.57", "C122": "H127 1.09, H128 1.10, C123 1.54, B121 1.57"}, "bader_charges_e": {"B121": 2.05, "C122": -0.62}, "homo_lumo_gap_eV": {"r²SCAN+rVV10": 5.88, "HSE06-D3(BJ)": 6.75}}, {"state": "the path's start", "is": "a minimum", "energy_eV": -1.66, "lengths_Å": {"B121–N4": 1.74, "C122–Al119": 2.85, "B121–C122": 1.67}, "stiff_vibrations_per_cm": [1409, 2513, 3106], "bonded_neighbours_Å": {"N4": "B121 1.74, Al18 1.88, Al16 1.88, Al13 1.89", "Al119": "N10 1.87, N8 1.87, N5 1.88, H128 1.99", "B121": "C122 1.67, C136 1.67, C129 1.67, N4 1.74", "C122": "H127 1.09, H128 1.14, C123 1.53, B121 1.67"}, "bader_charges_e": {"N4": -2.39, "Al119": 2.36, "B121": 1.98, "C122": -0.46, "sum over the atoms from the gas": -0.24}, "gap_eV": {"r²SCAN+rVV10": 2.15, "HSE06-D3(BJ)": 2.84}, "dipole_e_Å": 1.21, "other_bonds_since_the_reactants": "Al118–C130, Al118–H131, Al118–H132, Al119–H128, Al120–C137 and Al120–H139 formed"}, {"state": "the saddle", "is": "a saddle", "energy_eV": -1.18, "lengths_Å": {"B121–N4": 1.62, "C122–Al119": 2.22, "B121–C122": 2.03}, "angles_deg": {"C122–B121–N4": 110, "B121–C122–Al119": 113}, "imaginary_wavenumber_per_cm": 538, "stiff_vibrations_per_cm": [1465, 3022, 3217], "bonded_neighbours_Å": {"N4": "B121 1.62, Al13 1.90, Al18 1.92, Al16 1.92", "Al119": "N8 1.92, N10 1.92, N5 1.95, H128 1.97, C122 2.22", "B121": "N4 1.62, C129 1.64, C136 1.67, C122 2.03", "C122": "H127 1.08, H128 1.09, C123 1.51, B121 2.03, Al119 2.22"}, "bader_charges_e": {"N4": -2.43, "Al119": 2.38, "B121": 1.91, "C122": -0.7, "sum over the atoms from the gas": -0.16}, "gap_eV": {"r²SCAN+rVV10": 2.94, "HSE06-D3(BJ)": 3.55}, "dipole_e_Å": 1.27, "other_bonds_since_the_reactants": "Al118–C130, Al118–H131, Al119–H128, Al120–C137, Al120–H138 and Al120–H139 formed"}, {"state": "the path's end", "is": "a minimum", "energy_eV": -3.13, "lengths_Å": {"B121–N4": 1.46, "C122–Al119": 1.96, "B121–C122": 4.25}, "stiff_vibrations_per_cm": [1441, 2985, 3020], "bonded_neighbours_Å": {"N4": "B121 1.46, Al16 1.91, Al13 1.93, Al18 1.96", "Al119": "N10 1.95, N8 2.00, N5 2.01, C122 1.96", "B121": "N4 1.46, C136 1.61, C129 1.63", "C122": "H128 1.10, H127 1.10, C123 1.54, Al119 1.96"}, "bader_charges_e": {"N4": -2.45, "Al119": 2.43, "B121": 2.1, "C122": -0.66, "sum over the atoms from the gas": -0.15}, "gap_eV": {"r²SCAN+rVV10": 2.77, "HSE06-D3(BJ)": 3.47}, "dipole_e_Å": 1.1, "other_bonds_since_the_reactants": "Al118–C130, Al118–H131 and Al120–C137 formed"}]}, "structures": {"about": "Positions in Å of the reacting groups and the atoms that hold them, with the vacuum along +z. The slab is periodic in its plane, so two bonded atoms may be printed a cell apart. The minima and saddles are r²SCAN+rVV10's.", "the path's start": "N4 4.48 1.55 16.54; N5 1.87 3.20 16.42; N8 4.36 4.66 16.35; N10 1.87 6.09 16.45; Al13 3.63 0.08 15.71; Al16 6.17 1.55 15.71; Al18 3.64 3.01 15.69; Al118 8.06 1.54 17.27; Al119 2.73 4.64 17.27; Al120 2.67 -1.54 17.27; B121 4.43 1.56 18.28; C122 4.46 3.10 18.92; C123 4.70 3.23 20.42; H124 4.50 4.25 20.78; H125 4.09 2.55 21.01; H126 5.74 3.03 20.67; H127 5.14 3.77 18.40; H128 3.42 3.53 18.77; C129 5.66 0.70 19.02; C130 7.06 1.29 19.31; H131 7.87 0.58 19.03; H132 7.19 2.31 18.90; H133 7.26 1.45 20.37; H134 5.26 0.45 20.01; H135 5.79 -0.26 18.51; C136 3.03 0.93 18.94; C137 2.91 -0.57 19.30; H138 1.90 -0.98 19.09; H139 3.74 -1.20 18.89; H140 3.02 -0.78 20.36; H141 2.91 1.45 19.89; H142 2.17 1.22 18.34", "the saddle": "N4 4.44 1.56 16.56; N5 1.87 3.20 16.41; N8 4.38 4.65 16.31; N10 1.89 6.08 16.48; Al13 3.62 0.08 15.70; Al16 6.16 1.56 15.73; Al18 3.61 3.04 15.67; Al118 8.06 1.57 17.27; Al119 2.78 4.63 17.37; Al120 2.67 -1.56 17.25; B121 4.30 1.52 18.18; C122 3.81 3.36 18.87; C123 3.82 3.50 20.38; H124 4.25 4.46 20.69; H125 2.82 3.46 20.80; H126 4.41 2.72 20.87; H127 4.61 3.82 18.31; H128 2.92 2.96 18.40; C129 5.59 1.02 19.06; C130 6.86 1.84 19.32; H131 7.80 1.23 19.23; H132 6.92 2.76 18.72; H133 6.95 2.18 20.36; H134 5.21 0.74 20.05; H135 5.88 0.07 18.60; C136 3.00 0.80 18.94; C137 3.01 -0.71 19.30; H138 2.02 -1.20 19.13; H139 3.85 -1.29 18.87; H140 3.14 -0.90 20.37; H141 2.97 1.29 19.91; H142 2.06 1.03 18.45", "the path's end": "N4 4.50 1.53 16.49; N5 1.85 3.20 16.43; N8 4.36 4.64 16.45; N10 1.85 6.10 16.42; Al13 3.59 0.05 15.65; Al16 6.22 1.55 15.66; Al18 3.58 3.08 15.73; Al118 8.08 1.56 17.26; Al119 2.66 4.70 17.50; Al120 2.66 -1.53 17.27; B121 4.44 1.25 17.92; C122 2.52 4.73 19.45; C123 1.12 4.32 19.93; H124 0.35 4.95 19.48; H125 0.88 3.29 19.63; H126 1.00 4.38 21.02; H127 2.74 5.75 19.78; H128 3.28 4.10 19.94; C129 5.64 0.75 18.90; C130 6.87 1.60 19.28; H131 7.82 1.02 19.19; H132 6.94 2.57 18.75; H133 6.90 1.87 20.33; H134 5.18 0.48 19.86; H135 6.00 -0.19 18.47; C136 3.08 1.21 18.78; C137 2.74 -0.19 19.35; H138 1.73 -0.50 19.05; H139 3.50 -0.97 19.10; H140 2.73 -0.25 20.44; H141 3.27 1.86 19.65; H142 2.21 1.62 18.27"}, "run_times": ["relaxations with the learned potential PET-MAD and D3(BJ) (120 atoms): 26 s on 8 vCPUs (Intel Xeon).", "search for the step's paths with the learned potential PET-MAD and D3(BJ) (142 atoms): 7,386 s on 16 vCPUs (AMD EPYC).", "r²SCAN+rVV10 relaxation in our DFT code, with the learned potential PET-MAD choosing the steps, 7 runs (120 to 142 atoms): 33 to 213 s each on 16 vCPUs (AMD EPYC, Intel Xeon).", "r²SCAN+rVV10 single point in our DFT code, with a search for lower electronic states, 10 runs (120 to 142 atoms): 56 to 185 s each on 16 vCPUs (AMD EPYC, AMD EPYC 9755, Intel Xeon, Intel Xeon 6975P-C).", "r²SCAN+rVV10 relaxation of a molecule in our DFT code, with the learned potential PET-MAD choosing the steps (22 atoms): 72 s on 8 vCPUs (AMD EPYC).", "r²SCAN+rVV10 single point of a molecule in our DFT code, with a search for lower electronic states (22 atoms): 29 s on 8 vCPUs (AMD EPYC).", "r²SCAN+rVV10 search for saddles and their ends in our DFT code, with the learned potential PET-MAD choosing the steps (142 atoms): 986 s on 16 vCPUs (AMD EPYC).", "search for the lowest product with the learned potential PET-MAD and D3(BJ) (142 atoms): 458 s on 16 vCPUs (Intel Xeon).", "rev-vdW-DF2 single point in our DFT code, with a search for lower electronic states, 2 runs (120 to 142 atoms): 41 to 96 s each on 16 vCPUs (AMD EPYC).", "RPBE single point in our DFT code, with a search for lower electronic states, 2 runs (120 to 142 atoms): 40 to 44 s each on 16 vCPUs (AMD EPYC).", "HSE06-D3(BJ) single point in our DFT code, with a search for lower electronic states (142 atoms): 19 s on one H100.", "ωB97M-V single point in our DFT code, with a search for lower electronic states (142 atoms): 48 s on one H100.", "rev-vdW-DF2 single point of a molecule in our DFT code, with a search for lower electronic states (22 atoms): 21 s on 8 vCPUs (AMD EPYC).", "RPBE single point of a molecule in our DFT code, with a search for lower electronic states (22 atoms): 11 s on 8 vCPUs (AMD EPYC).", "HSE06-D3(BJ) single point of a molecule in our DFT code, with a search for lower electronic states (22 atoms): 25 s on 8 vCPUs (AMD EPYC).", "ωB97M-V single point of a molecule in our DFT code, with a search for lower electronic states (22 atoms): 162 s on 8 vCPUs (Intel Xeon).", "HSE06-D3(BJ) single point in our DFT code, with a search for lower electronic states (120 atoms): 15 s on one H200.", "ωB97M-V single point in our DFT code, with a search for lower electronic states (120 atoms): 41 s on one H200.", "rev-vdW-DF2 single points on 3 structures in our DFT code, with a search for lower electronic states (142 atoms): 217 s on 16 vCPUs (Intel Xeon).", "RPBE single points on 3 structures in our DFT code, with a search for lower electronic states (142 atoms): 169 s on 16 vCPUs (AMD EPYC).", "HSE06-D3(BJ) single points on 3 structures in our DFT code, with a search for lower electronic states (142 atoms): 64 s on one H100.", "ωB97M-V single points on 3 structures in our DFT code, with a search for lower electronic states (142 atoms): 113 s on one H100.", "r²SCAN+rVV10 force constants by finite differences in our DFT code, 4 runs (120 to 142 atoms): 282 to 1,391 s each on 16 vCPUs (AMD EPYC, AMD EPYC 9755, Intel Xeon).", "r²SCAN+rVV10 force constants by finite differences in our DFT code (22 atoms): 457 s on 8 vCPUs (Intel Xeon)."]}